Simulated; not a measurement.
{"formula": "Sr(NO3)2", "space_group": "Pa-3", "property": "point defect", "of": {"defect": "interstitial Li"}, "method": {"name": "HSE06 supercell at one k-point, with the atoms held where r²SCAN left them after a search in PBEsol, and corrected for its size", "program": "VASP 6.6.1, with our DFT code for the band gap and the permittivities, and pydefect 0.10.1 for the correction"}, "notes": ["Charges from +1 to −3 were calculated, in a supercell of 72 atoms whose images lie 11.0 Å apart. There, at one mean-value k-point, away from Γ, VASP relaxed twelve defect structures with PBEsol, and then, with r²SCAN, the best at each charge that the defect held. A relaxation stops, often at its first step in the second functional, once it is predicted to gain under 4 meV more in the first or 8 meV in the second, and that gain is counted. One that runs out of steps may have up to 50 meV left. The size correction (after Kumagai and Oba) uses a static permittivity of 5.6.", "Only its likeliest places were calculated, so a lower one may have been missed. Only the nearest neighbours are listed, so longer bonds may be left out.", "The remaining notes are on the crystal's structure and ground state.", "The gap in r²SCAN is typically 20 to 30% too narrow, by our tests."], "caution": "Some of these results are doubtful; see the notes after them.", "values": {"host_band_gap_eV": 5.88, "stable_charges": [1, 0], "further_charges_may_be_stable": true, "transition_levels": [{"charges": "+1/0", "above_valence_band_eV": 4.38, "below_conduction_band_eV": 1.5}]}, "structure": {"cell": {"a": 7.767}, "sites": [["Sr", "4a", 0, 0, 0], ["N", "8c", 0.3412, 0.3412, 0.3412], ["O", "24d", 0.0273, 0.7296, 0.7806]], "relaxed_in": "r²SCAN", "starting_structure": "a measured one from the Crystallography Open Database"}, "ground_state": {"method": "r²SCAN", "program": "our DFT code", "energy_above_hull_meV_per_atom": 0, "magnetic_order": "none"}, "notes_on_the_results": {"notes": ["VASP then ran HSE06 on five of the defect's structures and on the perfect cell, with the atoms held. Those are the states that were stable in r²SCAN or might become so, and the hybrid hasn't tested any other charge. The valence-band top is the perfect cell's highest level, moved by r²SCAN's step from its k-point to the true top, and the gap of 5.9 eV is HSE06's by our DFT code.", "The study in r²SCAN has these doubts. A charge more negative than 0 would be unusual for this defect, and isn't counted. Whether a charge more negative than 0 is stable isn't known, since that turns on an energy that this method can't give. The hybrid ran only on its structures, so a level beside a charge of −2 isn't settled here either.", "At a charge of −1 it was run only without spin, between two states that have spin. So a lower state there may have been missed, and the level that skips it isn't settled.", "As the Fermi level rises through the gap, the defect's charge seems to go from +1 to 0, then −2. (+1/0) lies 4.38 eV above the valence-band top and 1.50 eV below the conduction-band bottom. (0/−2) isn't settled, and came out 5.23 eV above the valence-band top and 0.65 eV below the conduction-band bottom. It takes more than one electron at once (negative U), and there the charge −1 lies 0.16 eV higher.", "Counting from the valence-band top, the study from r²SCAN's energies, in the same gap, has (+1/0) at 4.26 eV; (0/−2) at 5.11 eV. Not all of that study's levels are settled.", "At a charge of +1, it has 4 O at 1.90 to 1.99 Å. At a charge of 0, with one unpaired electron and 50% of the atoms' spin on one N, it has 5 O at 2.03 to 2.08 Å and 1 N at 2.35 Å. At a charge of −2, with one unpaired electron and 49% of the atoms' spin on one N, it has 4 O at 2.01 to 2.07 Å and 1 N at 2.16 Å.", "At a charge of −3, HSE06 leaves a force of 0.8 eV/Å, net of any in the perfect cell, on an atom of a localised state that misses being stable by 0.13 eV, so that state might gain up to some tenths of an eV by relaxing.", "At a charge of −2 the defect has more electrons than its kind usually holds. The extra electrons may be trapped on the host's atoms beside it, and no run shows whether they would be lower if trapped far away.", "HSE06 often makes so wide a gap too narrow, by a few tenths of an eV or, in the widest, by over 2 eV, so levels may lie further from one edge or both than is given, and one just inside the true gap may be missed."], "on_the_method": {"known_error": "This sort of defect wasn't checked systematically, but donors' levels deeper than 0.1 eV were 0.3 eV from measured ones on average, and anion vacancies' 0.5 eV."}}, "run_times": {"this_property": ["Our DFT code, r²SCAN single point (36 atoms, 3×3×3 k-mesh): 7 s on 4 vCPUs (Intel Xeon 6975P-C).", "Our DFT code, HSE06 single point (36 atoms, 3×3×3 k-mesh): 44 s on 16 vCPUs (AMD EPYC).", "Our DFT code, HSE06 single point with band energies (36 atoms, 3×3×3 k-mesh, bands at 1 k-point): 76 s on 16 vCPUs (AMD EPYC).", "Our DFT code, r²SCAN single point with band energies (36 atoms, 54 k-points, bands at 4 k-points): 16 s on 4 vCPUs (AMD EPYC).", "Our DFT code, r²SCAN DFPT Γ-point phonons, permittivity and Born charges with their ground state (36 atoms, 3×3×3 k-mesh, further k-points of its own for the field's response): 47 s on 16 vCPUs (AMD EPYC).", "pydefect, finite-size charge corrections, 18 runs: 2 to 3 s each on 4 vCPUs, summing to 44 s.", "Its runs, timed or not, include those on the perfect crystal, and the semilocal search for the defect's structures."]}}